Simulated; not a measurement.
{"material": "amorphous Ta₀.₆Hf₀.₄O₂.₃ on monolayer MoS₂", "family": "amorphous insulators on monolayer channels", "design": {"channel": "MoS2", "host": "Ta", "guest": "Hf", "share": 0.4, "nitrogen": 0}, "what": "one periodic stack of amorphous Ta₀.₆Hf₀.₄O₂.₃ and monolayer MoS₂, with two interfaces", "formula": "Hf13Mo12Ta20H8O80S24", "method": "A stack is periodic, with one perfect trigonal prismatic sheet of 12 formula units between the two faces of a film of the insulator. The film was melted and quenched alone by the learned potential PET-MAD, with every mass set to 25 u, and four hydrogens on each face, which extra anions balance (two H₂O in an oxide). Restraints kept it within 21 Å, the anions apart, and each hydrogen on an anion near its face. That potential, with D3's dispersion, laid the sheet on the film and set the stack's height. Then r²SCAN+rVV10 relaxed its atoms for up to about eight steps at Γ, and r²SCAN at one other k-point lined up the sheet and the film's middle by the potentials at their atoms. The insulator's edges are medians over 6 cells of the glass alone, which PET-MAD quenched and r²SCAN relaxed. They are from PBE0 with 1/ε∞ of exact exchange, in one snapshot of PET-MAD's zero-point and 300 K vibrations. The sheet is cut from the 2H crystal, as r²SCAN+rVV10 relaxes that. Its edges are the free sheet's in HSE06, each moved as spin–orbit coupling moves r²SCAN's. The code is our DFT code, but for the crystal, the spin–orbit shifts and the glass's ε∞, which are VASP's.", "check_against_measurements": {"summary": "This method failed its check, against 20 barriers for holes by photoemission on MoS₂ and WS₂ of one or more layers. A change of insulator was 1.31 eV off (root mean square), where 0.5 was allowed and predicting no change gives 1.28. The values were 1.0 eV off, and the worst, one each of TiO₂ and ZnO, 2.5 eV. Three changes of channel on silica were 0.95 eV off, against 0.57. Six conduction edges by internal photoemission were from 0.4 eV too low to 1.4 eV too high. These figures are from before hydrogen was tethered to the anions in the melt. The channel's gap, which the barrier for electrons subtracts, is unchecked, as are the density, the permittivity and the bonds.", "properties": {}}, "caveats": ["The barriers rest on the dipoles of the film's faces, which the potential and the assumed amount of hydrogen set, and the standard errors leave that out. The potential feels no long-range field, and nothing keeps a film unpolarised. So a stack's barriers are for the film's middle, between faces whose own can differ by 2 eV. An insulator that is grown on a sheet may meet it quite differently, and its screening of the sheet's gap isn't included.", "A stack has a gap if r²SCAN gives it over 0.3 eV at its one k-point. The others are averaged in, and the mean is unsound if they are the majority.", "By our own rule, a cell is partly crystallised if its cations' strongest Bragg peak is over half a perfect crystal's. Glassy ones have 0.15 to 0.4 of it, and some lie between.", "The hybrid's gaps of these glasses can miss those of real films by about 2 eV either way. Silica's is 9.9 eV against a measured 8.9 (Afanas'ev and Stesmans, 2000).", "The quick quench leaves defects in some films, such as molecules of water, or silicon with under four anions."], "this_stack": {"electron_barrier_ev": 0.854, "hole_barrier_ev": 2.686, "r2scan_gap_at_one_k_point_ev": 1.976}, "mean_of_all_stacks": {"electron_barrier_ev": 1.571, "hole_barrier_ev": 1.972, "percent_with_a_gap": 100.0}, "partly_crystallised": false, "strongest_bragg_peak_of_the_cations": 0.192, "closest_pair_across_without_hydrogen": {"atoms": "S–O", "angstrom": 2.76}, "hydrogens_on_no_anion": 0, "oxygens_with_two_or_more_hydrogens": 0, "quench_ps": 13.8, "structure_from_learned_potential": {"lattice_angstrom": [[11.0, 0.0, 0.0], [-5.5, 9.526, 0.0], [0.0, 0.0, 26.485]], "sites_fractional": [["Mo", 0.1804, 0.6695, 0.0527], ["S", 0.8489, 0.3381, 0.9928], ["S", 0.8488, 0.3385, 0.1103], ["Mo", 0.3495, 0.0054, 0.0522], ["S", 0.0159, 0.6699, 0.9929], ["S", 0.0136, 0.671, 0.1106], ["Mo", 0.1819, 0.1715, 0.0505], ["S", 0.8482, 0.8379, 0.9926], ["S", 0.8492, 0.8373, 0.1103], ["Mo", 0.3494, 0.5056, 0.0508], ["S", 0.0133, 0.1703, 0.9929], ["S", 0.0171, 0.1714, 0.1101], ["Mo", 0.5179, 0.8376, 0.0528], ["S", 0.1812, 0.505, 0.993], ["S", 0.1824, 0.5034, 0.1106], ["Mo", 0.5166, 0.3383, 0.0512], ["S", 0.1828, 0.0034, 0.9922], ["S", 0.1806, 0.0052, 0.109], ["Mo", 0.6824, 0.6709, 0.0515], ["S", 0.3501, 0.3384, 0.9921], ["S", 0.3487, 0.3394, 0.1088], ["Mo", 0.8484, 0.004, 0.0519], ["S", 0.5171, 0.6729, 0.993], ["S", 0.516, 0.6697, 0.1105], ["Mo", 0.6829, 0.1708, 0.0515], ["S", 0.3503, 0.8366, 0.9961], ["S", 0.349, 0.8384, 0.1111], ["Mo", 0.8486, 0.5046, 0.0515], ["S", 0.5157, 0.1701, 0.9929], ["S", 0.5177, 0.1724, 0.1099], ["Mo", 0.0145, 0.8364, 0.051], ["S", 0.6831, 0.5052, 0.9926], ["S", 0.6822, 0.5047, 0.1102], ["Mo", 0.015, 0.3373, 0.0516], ["S", 0.6816, 0.0033, 0.9933], ["S", 0.6832, 0.0056, 0.1111], ["O", 0.0337, 0.7082, 0.628], ["O", 0.5981, 0.736, 0.4406], ["O", 0.707, 0.0002, 0.6197], ["O", 0.8153, 0.9118, 0.6883], ["O", 0.2129, 0.3174, 0.505], ["O", 0.5823, 0.5856, 0.763], ["Ta", 0.7173, 0.7197, 0.7071], ["O", 0.4962, 0.4317, 0.8642], ["O", 0.3542, 0.1814, 0.1859], ["O", 0.8007, 0.4819, 0.5714], ["O", 0.5705, 0.2988, 0.2595], ["O", 0.9261, 0.9007, 0.594], ["Ta", 0.6497, 0.5355, 0.8252], ["O", 0.8565, 0.7593, 0.7582], ["O", 0.6467, 0.1936, 0.8752], ["O", 0.1308, 0.0382, 0.8304], ["O", 0.1981, 0.6895, 0.2919], ["O", 0.6867, 0.3398, 0.353], ["O", 0.3042, 0.3503, 0.7859], ["O", 0.3711, 0.1269, 0.8688], ["Ta", 0.7861, 0.3219, 0.8319], ["Ta", 0.8972, 0.048, 0.6235], ["O", 0.4336, 0.4171, 0.5944], ["O", 0.5678, 0.451, 0.4818], ["Hf", 0.1492, 0.37, 0.3721], ["O", 0.1645, 0.2929, 0.8888], ["Ta", 0.4177, 0.5653, 0.6172], ["O", 0.3698, 0.1578, 0.4729], ["O", 0.81, 0.6848, 0.3848], ["Hf", 0.2899, 0.2598, 0.8499], ["Hf", 0.8022, 0.764, 0.3164], ["O", 0.2001, 0.9257, 0.3487], ["Hf", 0.8101, 0.2747, 0.3839], ["O", 0.7941, 0.1388, 0.3261], ["Ta", 0.5638, 0.9034, 0.4459], ["Ta", 0.392, 0.0617, 0.5235], ["O", 0.9421, 0.3363, 0.5198], ["Hf", 0.7665, 0.3388, 0.5155], ["Ta", 0.4512, 0.6369, 0.3754], ["Hf", 0.3601, 0.5111, 0.7426], ["Ta", 0.8744, 0.5288, 0.6343], ["O", 0.3095, 0.4, 0.676], ["O", 0.3204, 0.9232, 0.7865], ["O", 0.3962, 0.9341, 0.5882], ["Ta", 0.1021, 0.3706, 0.6623], ["O", 0.5029, 0.7218, 0.5755], ["Ta", 0.3139, 0.2311, 0.6354], ["O", 0.3596, 0.1633, 0.5776], ["O", 0.6676, 0.0732, 0.4171], ["Ta", 0.9919, 0.8871, 0.5296], ["O", 0.2261, 0.2279, 0.4013], ["O", 0.8774, 0.0257, 0.7938], ["O", 0.0955, 0.2279, 0.3162], ["O", 0.7435, 0.7208, 0.8515], ["O", 0.1798, 0.0374, 0.2683], ["O", 0.4592, 0.2775, 0.6852], ["Ta", 0.5971, 0.263, 0.7219], ["O", 0.2232, 0.0382, 0.6591], ["O", 0.2296, 0.5163, 0.613], ["Hf", 0.9157, 0.8783, 0.8185], ["O", 0.8608, 0.7268, 0.4979], ["O", 0.9541, 0.9741, 0.3417], ["O", 0.7674, 0.6247, 0.6639], ["O", 0.6044, 0.898, 0.743], ["O", 0.8051, 0.5057, 0.8423], ["O", 0.5945, 0.1564, 0.5364], ["O", 0.1732, 0.9098, 0.5431], ["O", 0.7954, 0.905, 0.2651], ["O", 0.9794, 0.4359, 0.6396], ["O", 0.9236, 0.1857, 0.6806], ["O", 0.6819, 0.9425, 0.5058], ["O", 0.0105, 0.0327, 0.4919], ["O", 0.309, 0.4908, 0.4268], ["Ta", 0.902, 0.0844, 0.2908], ["O", 0.2835, 0.8364, 0.8889], ["O", 0.9809, 0.2365, 0.4297], ["O", 0.1204, 0.2035, 0.631], ["O", 0.9493, 0.1808, 0.2271], ["O", 0.93, 0.1338, 0.563], ["Ta", 0.2451, 0.946, 0.8462], ["O", 0.7473, 0.3795, 0.6815], ["Ta", 0.4147, 0.8632, 0.7397], ["O", 0.6069, 0.7405, 0.3369], ["O", 0.36, 0.6847, 0.7663], ["O", 0.9416, 0.3375, 0.8552], ["Hf", 0.7901, 0.0684, 0.7395], ["O", 0.9995, 0.4134, 0.3624], ["O", 0.0367, 0.7903, 0.8479], ["Hf", 0.1682, 0.0871, 0.3438], ["O", 0.147, 0.4483, 0.7247], ["O", 0.7614, 0.2281, 0.7663], ["Ta", 0.38, 0.1517, 0.2492], ["O", 0.7812, 0.3726, 0.4461], ["Ta", 0.1536, 0.8286, 0.2835], ["O", 0.3006, 0.5339, 0.331], ["O", 0.3062, 0.8096, 0.6819], ["O", 0.5205, 0.652, 0.6797], ["O", 0.6054, 0.3503, 0.7837], ["O", 0.4334, 0.9187, 0.4925], ["Hf", 0.6984, 0.6274, 0.4444], ["O", 0.6668, 0.5645, 0.29], ["Hf", 0.3733, 0.355, 0.4518], ["O", 0.1629, 0.8312, 0.2092], ["O", 0.5171, 0.4796, 0.3861], ["O", 0.398, 0.9872, 0.2641], ["Hf", 0.2246, 0.878, 0.6278], ["O", 0.4231, 0.7873, 0.3976], ["Ta", 0.0224, 0.2261, 0.4968], ["Hf", 0.568, 0.9259, 0.5641], ["O", 0.37, 0.2523, 0.3141], ["O", 0.9624, 0.7438, 0.2877], ["Ta", 0.5747, 0.3947, 0.3207], ["O", 0.5221, 0.07, 0.7165], ["H", 0.133, 0.8914, 0.1941], ["H", 0.234, 0.6302, 0.3047], ["H", 0.4302, 0.9406, 0.2416], ["H", 0.0246, 0.2763, 0.2261], ["H", 0.9964, 0.6912, 0.8555], ["H", 0.0889, 0.3125, 0.8814], ["H", 0.5489, 0.1725, 0.8762], ["H", 0.3065, 0.8248, 0.9237]]}, "structure_after_r2scan": {"lattice_angstrom": [[11.0, 0.0, 0.0], [-5.5, 9.526, 0.0], [0.0, 0.0, 26.485]], "sites_fractional": [["Mo", 0.1671, 0.6311, 0.0418], ["S", 0.8352, 0.2986, 0.9816], ["S", 0.8356, 0.2987, 0.0993], ["Mo", 0.3357, 0.9665, 0.0411], ["S", 0.0027, 0.6322, 0.9817], ["S", 0.0004, 0.6321, 0.1001], ["Mo", 0.1683, 0.1328, 0.039], ["S", 0.8368, 0.7996, 0.9812], ["S", 0.8351, 0.7979, 0.0993], ["Mo", 0.3352, 0.4663, 0.0385], ["S", 0.9993, 0.1308, 0.981], ["S", 0.0034, 0.1325, 0.0991], ["Mo", 0.5042, 0.7988, 0.041], ["S", 0.1667, 0.4678, 0.9814], ["S", 0.1695, 0.4638, 0.0994], ["Mo", 0.5018, 0.2984, 0.0392], ["S", 0.169, 0.9648, 0.9809], ["S", 0.1683, 0.968, 0.0989], ["Mo", 0.669, 0.6317, 0.0397], ["S", 0.3355, 0.2986, 0.9792], ["S", 0.3351, 0.3007, 0.0971], ["Mo", 0.8357, 0.9653, 0.0406], ["S", 0.5038, 0.6342, 0.9806], ["S", 0.5018, 0.6298, 0.0988], ["Mo", 0.6687, 0.1316, 0.0402], ["S", 0.3354, 0.7969, 0.9845], ["S", 0.3365, 0.7993, 0.1003], ["Mo", 0.8354, 0.4656, 0.0404], ["S", 0.5013, 0.1298, 0.9813], ["S", 0.5036, 0.134, 0.099], ["Mo", 0.0023, 0.7989, 0.0404], ["S", 0.67, 0.4656, 0.9807], ["S", 0.6671, 0.4642, 0.0988], ["Mo", 0.0021, 0.2987, 0.0401], ["S", 0.6692, 0.965, 0.9814], ["S", 0.6699, 0.9661, 0.0998], ["O", 0.0366, 0.725, 0.6351], ["O", 0.6245, 0.7473, 0.4432], ["O", 0.6888, 0.9795, 0.6213], ["O", 0.8255, 0.9299, 0.6934], ["O", 0.2045, 0.3346, 0.5103], ["O", 0.5733, 0.5985, 0.7695], ["Ta", 0.7067, 0.7392, 0.7138], ["O", 0.5036, 0.4488, 0.8675], ["O", 0.3739, 0.1856, 0.1841], ["O", 0.8082, 0.5089, 0.5768], ["O", 0.588, 0.3169, 0.2592], ["O", 0.9141, 0.9083, 0.5934], ["Ta", 0.6566, 0.5612, 0.8298], ["O", 0.8397, 0.7708, 0.7665], ["O", 0.6575, 0.2126, 0.8752], ["O", 0.1307, 0.057, 0.8322], ["O", 0.2074, 0.7094, 0.2958], ["O", 0.6962, 0.3511, 0.3552], ["O", 0.3078, 0.3559, 0.7911], ["O", 0.3762, 0.1364, 0.8646], ["Ta", 0.7999, 0.35, 0.835], ["Ta", 0.8854, 0.0494, 0.6262], ["O", 0.4148, 0.3781, 0.6015], ["O", 0.5789, 0.4435, 0.4889], ["Hf", 0.1648, 0.393, 0.3781], ["O", 0.1611, 0.3094, 0.8879], ["Ta", 0.4051, 0.5331, 0.621], ["O", 0.3467, 0.1598, 0.4875], ["O", 0.8335, 0.7124, 0.3853], ["Hf", 0.2944, 0.2736, 0.8563], ["Hf", 0.8184, 0.7873, 0.3174], ["O", 0.2153, 0.9498, 0.3495], ["Hf", 0.8303, 0.3072, 0.3909], ["O", 0.8138, 0.1693, 0.3353], ["Ta", 0.5958, 0.9236, 0.451], ["Ta", 0.3986, 0.0657, 0.5303], ["O", 0.9061, 0.3359, 0.5165], ["Hf", 0.7491, 0.3814, 0.5138], ["Ta", 0.4738, 0.6547, 0.3819], ["Hf", 0.3549, 0.511, 0.7464], ["Ta", 0.8734, 0.5508, 0.6406], ["O", 0.3064, 0.3869, 0.6836], ["O", 0.3226, 0.938, 0.7802], ["O", 0.3909, 0.921, 0.5869], ["Ta", 0.0835, 0.366, 0.6674], ["O", 0.4882, 0.6854, 0.5764], ["Ta", 0.2953, 0.2088, 0.651], ["O", 0.3372, 0.1173, 0.5966], ["O", 0.6996, 0.1038, 0.4293], ["Ta", 0.9843, 0.8961, 0.5295], ["O", 0.248, 0.2469, 0.4053], ["O", 0.8542, 0.0335, 0.7971], ["O", 0.1119, 0.2545, 0.3215], ["O", 0.7436, 0.7422, 0.8589], ["O", 0.1972, 0.0601, 0.2688], ["O", 0.444, 0.244, 0.6989], ["Ta", 0.6102, 0.2707, 0.7299], ["O", 0.1964, 0.0212, 0.6752], ["O", 0.2187, 0.4915, 0.6165], ["Hf", 0.9109, 0.9017, 0.8242], ["O", 0.8618, 0.7318, 0.4984], ["O", 0.973, 0.9987, 0.3432], ["O", 0.767, 0.6444, 0.6721], ["O", 0.6019, 0.8677, 0.7382], ["O", 0.8145, 0.5324, 0.8446], ["O", 0.5862, 0.1973, 0.5381], ["O", 0.1575, 0.9075, 0.5468], ["O", 0.8041, 0.9333, 0.2709], ["O", 0.9776, 0.4542, 0.6496], ["O", 0.8974, 0.1902, 0.6819], ["O", 0.6888, 0.9353, 0.5149], ["O", 0.9977, 0.0496, 0.4968], ["O", 0.3273, 0.5066, 0.4337], ["Ta", 0.9153, 0.1118, 0.2969], ["O", 0.2905, 0.8493, 0.8798], ["O", 0.9959, 0.26, 0.4327], ["O", 0.1044, 0.1913, 0.6439], ["O", 0.9619, 0.2094, 0.2337], ["O", 0.9341, 0.1647, 0.5722], ["Ta", 0.2451, 0.9591, 0.8407], ["O", 0.7334, 0.3906, 0.6835], ["Ta", 0.4164, 0.8635, 0.7389], ["O", 0.6205, 0.7547, 0.34], ["O", 0.3472, 0.6857, 0.7663], ["O", 0.9554, 0.369, 0.8596], ["Hf", 0.7671, 0.0699, 0.7396], ["O", 0.0195, 0.4442, 0.3702], ["O", 0.0368, 0.8083, 0.8454], ["Hf", 0.1878, 0.1133, 0.3443], ["O", 0.1395, 0.4405, 0.7295], ["O", 0.7802, 0.26, 0.7694], ["Ta", 0.3969, 0.1676, 0.2482], ["O", 0.7957, 0.4385, 0.4449], ["Ta", 0.1674, 0.8514, 0.2844], ["O", 0.3189, 0.5565, 0.3385], ["O", 0.3206, 0.83, 0.68], ["O", 0.5082, 0.6365, 0.6812], ["O", 0.6197, 0.3747, 0.7862], ["O", 0.4598, 0.9387, 0.4967], ["Hf", 0.7141, 0.6188, 0.4408], ["O", 0.6845, 0.5846, 0.293], ["Hf", 0.3754, 0.3621, 0.4605], ["O", 0.1862, 0.85, 0.2107], ["O", 0.5376, 0.4962, 0.3914], ["O", 0.4141, 0.0042, 0.2647], ["Hf", 0.2238, 0.8972, 0.6273], ["O", 0.4512, 0.8102, 0.4048], ["Ta", 0.0133, 0.2427, 0.5017], ["Hf", 0.5491, 0.8863, 0.5673], ["O", 0.3872, 0.2765, 0.3139], ["O", 0.9762, 0.7703, 0.286], ["Ta", 0.5904, 0.4095, 0.32], ["O", 0.5696, 0.0736, 0.7273], ["H", 0.1764, 0.9174, 0.1906], ["H", 0.2476, 0.6551, 0.3093], ["H", 0.4268, 0.9499, 0.2388], ["H", 0.0383, 0.3038, 0.2297], ["H", 0.9937, 0.7082, 0.8525], ["H", 0.088, 0.3333, 0.8807], ["H", 0.5581, 0.1867, 0.876], ["H", 0.2985, 0.8167, 0.9137]]}, "definitions": "The barrier for holes is the channel's valence edge less the insulator's, and that for electrons is the insulator's conduction edge less the channel's. By our own rule, the glass's valence edge passes over one filled level for every 20 anions, which in oxides usually puts it 0.2 to 0.7 eV under the highest, and with nitrogen can put it further. Its conduction edge passes over up to as many empty levels that are spread over fewer than ten atoms.", "run_times": ["r²SCAN and HSE06 on the channel in our DFT code, 2 runs (3 to 12 atoms): 8 to 30 s each on 16 vCPUs (AMD EPYC, Intel Xeon).", "melt, quench and vibrations of the glass with PET-MAD, 6 runs (99 atoms): 2,014 to 2,420 s each on 4 vCPUs (AMD EPYC).", "r²SCAN relaxation of the glass in our DFT code, 6 runs (99 atoms): 110 to 450 s each on 16 vCPUs (AMD EPYC, Intel Xeon).", "levels of the glass in our DFT code, once with HSE06 and twice with dielectric-dependent PBE0, 6 runs (99 atoms): 310 to 580 s each on 16 vCPUs (AMD EPYC, Intel Xeon).", "melt and quench of the film with PET-MAD, 16 runs (121 atoms): 1,759 to 2,041 s each on 4 vCPUs (AMD EPYC).", "relaxation of the sheet on the film with PET-MAD and D3, 16 runs (157 atoms): 407 to 778 s each on 4 vCPUs (AMD EPYC, Intel Xeon).", "r²SCAN+rVV10 relaxation of the stack in our DFT code, 16 runs (157 atoms): 81 to 252 s each on 16 vCPUs (AMD EPYC, Intel Xeon)."]}